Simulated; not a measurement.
{"series": "Mn adatoms at steps of Ag", "what_changes": "the step", "about": "These values are gathered from the members' own records, and the series may have further members that aren't given here. A pair of members is compared in the methods that have both. The methods disagree on it if two put it in opposite orders, each by more than any stated margin, and it's otherwise too close to tell if one is within that margin. Signs are counted likewise. A percentage is null where the mean size is within the margin. Agreement between methods doesn't show that they're right.", "quantities": [{"quantity": "barrier for hopping along the step's foot, in eV", "methods_and_checks": ["Plane-wave PAW in the DFT code. Sites and paths were searched on a learned potential that was corrected to each member's first method, and were converged in every semilocal one, while any hybrid's values are single points. The steps lie only four to six rows apart, and wider terraces weren't tried. That, the slab's thinness and its k-mesh can each move a small value by a large part of itself. A barrier for hopping is the highest saddle on the lowest route that was found from the adatom's lowest site to a copy of it, less that site's energy. Against 5 measured barriers along steps, r²SCAN+rVV10's median error is 35% (0.27 eV), and against 10 measured Ehrlich–Schwoebel barriers it is 0.15 eV (120% of their mean size), with 0.68 eV the worst. PBEsol's are 39% and 136%, and RPBE's 30% and 98%. Always guessing the median measured value would err by 18% and 0.05 eV (44%), so both miss our marks. It was noticed afterwards that one measured descent probably counts from a trap at the step's brink. Counted so, r²SCAN+rVV10's median error falls to 0.10 eV (85%), which still misses. Real steps have kinks, at which descent can be easier."], "members": [{"member": "a B step (with a triangular microfacet) of Ag(111)", "r²SCAN+rVV10": 0.234, "PBEsol": 0.267, "RPBE": 0.204}, {"member": "a close-packed step of Ag(100)", "r²SCAN+rVV10": 0.337, "PBEsol": 0.404, "RPBE": 0.313}, {"member": "an A step (with a square microfacet) of Ag(111)", "note": "Its own record lists a doubt, and the adatom is only metastable on the surface.", "r²SCAN+rVV10": 0.3, "PBEsol": 0.365, "RPBE": 0.298}], "agreement": {"margin": 0.02, "all methods": {"on_each_member's_sign": {"agree": 3, "disagree": 0}, "on_each_pair's_order": {"agree": 2, "disagree": 0, "too_close_to_tell": 1}}, "PBEsol against r²SCAN+rVV10": {"on_each_member's_sign": {"agree": 3, "disagree": 0}, "on_each_pair's_order": {"agree": 3, "disagree": 0}, "mean_difference": 0.055, "mean_absolute_difference_as_percent_of_the_mean_size": 18.9, "mean_absolute_difference_in_changes_between_members_as_percent_of_their_mean_size": 33.0}, "RPBE against r²SCAN+rVV10": {"on_each_member's_sign": {"agree": 3, "disagree": 0}, "on_each_pair's_order": {"agree": 2, "disagree": 0, "too_close_to_tell": 1}, "mean_difference": -0.0187, "mean_absolute_difference_as_percent_of_the_mean_size": 6.4, "mean_absolute_difference_in_changes_between_members_as_percent_of_their_mean_size": 27.2}}}, {"quantity": "Ehrlich–Schwoebel barrier, by a hop, in eV", "methods_and_checks": ["Plane-wave PAW in the DFT code. Sites and paths were searched on a learned potential that was corrected to each member's first method, and were converged in every semilocal one, while any hybrid's values are single points. The steps lie only four to six rows apart, and wider terraces weren't tried. That, the slab's thinness and its k-mesh can each move a small value by a large part of itself. An Ehrlich–Schwoebel barrier is the descent's saddle less that of the terrace's hop. Against 5 measured barriers along steps, r²SCAN+rVV10's median error is 35% (0.27 eV), and against 10 measured Ehrlich–Schwoebel barriers it is 0.15 eV (120% of their mean size), with 0.68 eV the worst. PBEsol's are 39% and 136%, and RPBE's 30% and 98%. Always guessing the median measured value would err by 18% and 0.05 eV (44%), so both miss our marks. It was noticed afterwards that one measured descent probably counts from a trap at the step's brink. Counted so, r²SCAN+rVV10's median error falls to 0.10 eV (85%), which still misses. Real steps have kinks, at which descent can be easier."], "members": [{"member": "a B step (with a triangular microfacet) of Ag(111)", "r²SCAN+rVV10": 0.387, "PBEsol": 0.425, "RPBE": 0.298}, {"member": "a close-packed step of Ag(100)", "r²SCAN+rVV10": 0.295, "PBEsol": 0.318, "RPBE": 0.193}, {"member": "an A step (with a square microfacet) of Ag(111)", "note": "Its own record lists a doubt, and the adatom is only metastable on the surface.", "r²SCAN+rVV10": 0.395, "PBEsol": 0.471, "RPBE": 0.312}], "agreement": {"margin": 0.02, "all methods": {"on_each_member's_sign": {"agree": 3, "disagree": 0}, "on_each_pair's_order": {"agree": 2, "disagree": 0, "too_close_to_tell": 1}}, "PBEsol against r²SCAN+rVV10": {"on_each_member's_sign": {"agree": 3, "disagree": 0}, "on_each_pair's_order": {"agree": 2, "disagree": 0, "too_close_to_tell": 1}, "mean_difference": 0.0457, "mean_absolute_difference_as_percent_of_the_mean_size": 12.7, "mean_absolute_difference_in_changes_between_members_as_percent_of_their_mean_size": 53.0}, "RPBE against r²SCAN+rVV10": {"on_each_member's_sign": {"agree": 3, "disagree": 0}, "on_each_pair's_order": {"agree": 2, "disagree": 0, "too_close_to_tell": 1}, "mean_difference": -0.0913, "mean_absolute_difference_as_percent_of_the_mean_size": 25.4, "mean_absolute_difference_in_changes_between_members_as_percent_of_their_mean_size": 19.0}}}, {"quantity": "Ehrlich–Schwoebel barrier, by exchange, in eV", "methods_and_checks": ["Plane-wave PAW in the DFT code. Sites and paths were searched on a learned potential that was corrected to each member's first method, and were converged in every semilocal one, while any hybrid's values are single points. The steps lie only four to six rows apart, and wider terraces weren't tried. That, the slab's thinness and its k-mesh can each move a small value by a large part of itself. An Ehrlich–Schwoebel barrier is the descent's saddle less that of the terrace's hop. Against 5 measured barriers along steps, r²SCAN+rVV10's median error is 35% (0.27 eV), and against 10 measured Ehrlich–Schwoebel barriers it is 0.15 eV (120% of their mean size), with 0.68 eV the worst. PBEsol's are 39% and 136%, and RPBE's 30% and 98%. Always guessing the median measured value would err by 18% and 0.05 eV (44%), so both miss our marks. It was noticed afterwards that one measured descent probably counts from a trap at the step's brink. Counted so, r²SCAN+rVV10's median error falls to 0.10 eV (85%), which still misses. Real steps have kinks, at which descent can be easier."], "members": [{"member": "a B step (with a triangular microfacet) of Ag(111)", "r²SCAN+rVV10": 0.062, "PBEsol": 0.054, "RPBE": 0.006}, {"member": "a close-packed step of Ag(100)", "r²SCAN+rVV10": -0.016, "PBEsol": -0.123, "RPBE": -0.147}, {"member": "an A step (with a square microfacet) of Ag(111)", "note": "Its own record lists a doubt, and the adatom is only metastable on the surface.", "r²SCAN+rVV10": 0.205, "PBEsol": 0.207, "RPBE": 0.094}], "agreement": {"margin": 0.02, "all methods": {"on_each_member's_sign": {"agree": 1, "disagree": 0, "too_close_to_tell": 2}, "on_each_pair's_order": {"agree": 3, "disagree": 0}}, "PBEsol against r²SCAN+rVV10": {"on_each_member's_sign": {"agree": 2, "disagree": 0, "too_close_to_tell": 1}, "on_each_pair's_order": {"agree": 3, "disagree": 0}, "mean_difference": -0.0377, "mean_absolute_difference_as_percent_of_the_mean_size": 41.3, "mean_absolute_difference_in_changes_between_members_as_percent_of_their_mean_size": 49.3}, "RPBE against r²SCAN+rVV10": {"on_each_member's_sign": {"agree": 1, "disagree": 0, "too_close_to_tell": 2}, "on_each_pair's_order": {"agree": 3, "disagree": 0}, "mean_difference": -0.0993, "mean_absolute_difference_as_percent_of_the_mean_size": 105.3, "mean_absolute_difference_in_changes_between_members_as_percent_of_their_mean_size": 33.9}}}, {"quantity": "energy at the step's foot, from the terrace, in eV", "methods_and_checks": ["Plane-wave PAW in the DFT code. Sites and paths were searched on a learned potential that was corrected to each member's first method, and were converged in every semilocal one, while any hybrid's values are single points. The steps lie only four to six rows apart, and wider terraces weren't tried. That, the slab's thinness and its k-mesh can each move a small value by a large part of itself. It is negative where the step's foot binds the adatom more strongly than the terrace does. It wasn't checked against measurements."], "members": [{"member": "a B step (with a triangular microfacet) of Ag(111)", "r²SCAN+rVV10": -0.605, "PBEsol": -0.676, "RPBE": -0.485}, {"member": "a close-packed step of Ag(100)", "r²SCAN+rVV10": -0.395, "PBEsol": -0.417, "RPBE": -0.306}, {"member": "an A step (with a square microfacet) of Ag(111)", "note": "Its own record lists a doubt, and the adatom is only metastable on the surface.", "r²SCAN+rVV10": -0.634, "PBEsol": -0.692, "RPBE": -0.53}], "agreement": {"margin": 0.02, "all methods": {"on_each_member's_sign": {"agree": 3, "disagree": 0}, "on_each_pair's_order": {"agree": 2, "disagree": 0, "too_close_to_tell": 1}}, "PBEsol against r²SCAN+rVV10": {"on_each_member's_sign": {"agree": 3, "disagree": 0}, "on_each_pair's_order": {"agree": 2, "disagree": 0, "too_close_to_tell": 1}, "mean_difference": -0.0503, "mean_absolute_difference_as_percent_of_the_mean_size": 9.2, "mean_absolute_difference_in_changes_between_members_as_percent_of_their_mean_size": 20.5}, "RPBE against r²SCAN+rVV10": {"on_each_member's_sign": {"agree": 3, "disagree": 0}, "on_each_pair's_order": {"agree": 3, "disagree": 0}, "mean_difference": 0.104, "mean_absolute_difference_as_percent_of_the_mean_size": 19.2, "mean_absolute_difference_in_changes_between_members_as_percent_of_their_mean_size": 13.0}}}, {"quantity": "adsorption energy at the step's foot, in eV", "methods_and_checks": ["Plane-wave PAW in the DFT code. Sites and paths were searched on a learned potential that was corrected to each member's first method, and were converged in every semilocal one, while any hybrid's values are single points. The steps lie only four to six rows apart, and wider terraces weren't tried. That, the slab's thinness and its k-mesh can each move a small value by a large part of itself. An adsorption energy is from the clean slab and the free atom, and is negative where the atom binds. Against 26 measured adsorption energies of metal atoms, nearly all on metals, r²SCAN+rVV10's median error is 26% (0.53 eV; always guessing the measured median gives 15%), and it binds too strongly in 21. That misses our mark of 10%."], "members": [{"member": "a B step (with a triangular microfacet) of Ag(111)", "r²SCAN+rVV10": -2.794, "PBEsol": -3.074, "RPBE": -2.066}, {"member": "a close-packed step of Ag(100)", "r²SCAN+rVV10": -2.708, "PBEsol": -3.002, "RPBE": -1.972}, {"member": "an A step (with a square microfacet) of Ag(111)", "note": "Its own record lists a doubt, and the adatom is only metastable on the surface.", "r²SCAN+rVV10": -2.749, "PBEsol": -3.039, "RPBE": -2.042}], "agreement": {"margin": 0.02, "all methods": {"on_each_member's_sign": {"agree": 3, "disagree": 0}, "on_each_pair's_order": {"agree": 3, "disagree": 0}}, "PBEsol against r²SCAN+rVV10": {"on_each_member's_sign": {"agree": 3, "disagree": 0}, "on_each_pair's_order": {"agree": 3, "disagree": 0}, "mean_difference": -0.288, "mean_absolute_difference_as_percent_of_the_mean_size": 10.5, "mean_absolute_difference_in_changes_between_members_as_percent_of_their_mean_size": 16.3}, "RPBE against r²SCAN+rVV10": {"on_each_member's_sign": {"agree": 3, "disagree": 0}, "on_each_pair's_order": {"agree": 3, "disagree": 0}, "mean_difference": 0.724, "mean_absolute_difference_as_percent_of_the_mean_size": 26.3, "mean_absolute_difference_in_changes_between_members_as_percent_of_their_mean_size": 33.7}}}]}